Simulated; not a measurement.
{"formula": "Cs2TeS4", "space_group": "C2/m", "property": "electric field gradients and quadrupole couplings", "method": {"name": "r²SCAN+rVV10", "program": "dft", "known_error": "In our tests on 74 crystals, 83 quadrupole couplings of various elements lay typically 10% from the measured ones, and within 25% four times in five, though small ones can be far off."}, "notes": ["The gradients are for atoms at rest. Vzz is the tensor's principal value of largest size. A coupling is the size of eQVzz/h, for the isotope's tabulated quadrupole moment Q (Stone, IAEA, INDC(NDS)-0833, 2021).", "Spin–orbit coupling is left out, which can move the gradients at and beside Te. In our tests it moved some heavy elements' by next to nothing, and Bi's in Bi₂Se₃ by over half.", "The remaining notes are on the crystal's structure and ground state.", "The gap in r²SCAN+rVV10 is typically 20 to 30% too narrow, by our tests."], "values": {"sites": {"Cs": {"Vzz_1e21_V_per_m2": -5.46, "asymmetry": 0.06, "isotope": "133Cs", "quadrupole_coupling_size_MHz": 0.453, "highest_NQR_line_MHz": 0.097}, "Te": {"Vzz_1e21_V_per_m2": -107, "asymmetry": 0.06}, "S": {"Vzz_1e21_V_per_m2": 22.9, "asymmetry": 0.69, "Vzz_axis": "towards a neighbouring S", "isotope": "33S", "quadrupole_coupling_size_MHz": 38.4, "highest_NQR_line_MHz": 20.7}}}, "structure": {"cell": {"a": 11.503, "b": 8.327, "c": 5.068, "beta": 112.41}, "sites": [["Cs", "4i", 0.3216, 0, 0.6903], ["Te", "2a", 0, 0, 0], ["S", "8j", 0.0663, 0.2316, 0.7068]], "relaxed_in": "r²SCAN+rVV10", "starting_structure": "a calculated one, made by putting other elements into a structure from the Materials Project or the Crystallography Open Database and relaxing it with the learned potential PET-OMat"}, "ground_state": {"method": "r²SCAN+rVV10", "program": "dft", "energy_above_hull_meV_per_atom": 3, "magnetic_order": "none"}, "notes_on_the_results": {"notes": ["By Löwdin's projections, S's p orbital along the axis of Vzz holds 1.06 electrons, and the two across it 1.66 each on average. These counts move charge from anions to cations, so they compare only between sites with like neighbours, and to about 0.03 electron. In our tests such counts followed large changes of a gradient, but not always those of about 10%."]}, "run_times": {"this_property": ["r²SCAN+rVV10 single point with electric field gradients (7 atoms, 192 k-points): 27 s on 4 vCPUs (Intel Xeon).", "r²SCAN+rVV10 single point (7 atoms, 192 k-points): 31 s on 4 vCPUs (Intel Xeon).", "Together these used 3.9 vCPU-minutes."]}}